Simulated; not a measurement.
{"formula": "AgAu3Zn5", "space_group": "P6_3/mcm", "property": "electric field gradients and quadrupole couplings", "method": {"name": "r²SCAN", "program": "dft", "known_error": "These runs use's own PAW data, which differ from the ground state's."}, "notes": ["The gradients are for atoms at rest. Vzz is the tensor's principal value of largest size. A coupling is the size of eQVzz/h, for the isotope's tabulated quadrupole moment Q (Stone, IAEA, INDC(NDS)-0833, 2021). A site's number counts its element's sites in the structure's order.", "Spin–orbit coupling is left out, which can move the gradients at and beside Au. In our tests it moved some heavy elements' by next to nothing, and Bi's in Bi₂Se₃ by over half."], "caution": "Some of these results are doubtful; see the notes after them.", "values": {"sites": {"Ag": {"Vzz_1e21_V_per_m2": -5.46, "asymmetry": 0.0}, "Au": {"Vzz_1e21_V_per_m2": 6.3, "asymmetry": 0.64, "Vzz_axis": "along c (towards a neighbouring Zn)", "isotope": "197Au", "quadrupole_coupling_size_MHz": 83.3, "highest_NQR_line_MHz": 44.4}, "Zn1": {"Vzz_1e21_V_per_m2": -1.27, "asymmetry": 0.0, "isotope": "67Zn", "quadrupole_coupling_size_MHz": 3.76, "highest_NQR_line_MHz": 1.13}, "Zn2": {"Vzz_1e21_V_per_m2": 2.34, "asymmetry": 0.93, "isotope": "67Zn", "quadrupole_coupling_size_MHz": 6.91, "highest_NQR_line_MHz": 1.85}}}, "structure": {"cell": {"a": 7.746, "c": 5.424}, "sites": [["Ag", "2b", 0, 0, 0], ["Au", "6g", 0.3638, 0, 0.25], ["Zn", "4d", "1/3", "2/3", 0], ["Zn", "6g", 0.6937, 0, 0.25]], "relaxed_in": "r²SCAN", "starting_structure": "a calculated one from the Alexandria database"}, "ground_state": {"method": "r²SCAN", "program": "dft", "energy_above_hull_meV_per_atom": 10, "magnetic_order": "none"}, "notes_on_the_results": {"notes": ["At Au, a coarser mesh of k-points changes the gradient by 14%.", "By Löwdin's projections in the DFT code, Au's d orbitals hold 9.78 electrons, and dxy + dx²−y² − (dxz + dyz)/2 − dz² is −0.02, with z along the axis of Vzz. These counts move charge from anions to cations, so they compare only between sites with like neighbours, and to about 0.03 electron. A positive imbalance makes Vzz more positive, but uneven p orbitals, which aren't counted, often outweigh it.", "The gradient at Au is less sure than the known error says. Those of linear gold(I) were 11 to 38% too small, and those of square-planar gold(III) up to 1.9 mm/s off, most of all where the measured one is near zero.", "At Ag, Zn1 and Zn2, a coarser mesh of k-points may change the gradient by up to a quarter, or by 0.04 × 10²¹ V/m² where it is small.", "Where the asymmetry is near 1, Vzz's sign and axis say little."]}, "run_times": {"this_property": ["r²SCAN single point with electric field gradients (18 atoms, 972 k-points): 1.9 min on 4 vCPUs (Intel Xeon).", "r²SCAN single point with electric field gradients on a coarser k-mesh as a check (18 atoms, 441 k-points): 54 s on 4 vCPUs (Intel Xeon).", "r²SCAN single point (18 atoms, 441 k-points): 17 s on 16 vCPUs (AMD EPYC).", "Together these used 16 vCPU-minutes."]}}